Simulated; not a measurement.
{"formula": "Zr4N3", "space_group": "I4/mmm", "property": "surface energy and work function", "of": {"face": "(1 0 0)", "termination": "Zr4N3, with Zr4N3 at 2.29 Å beneath it as cut"}, "method": {"name": "r²SCAN on a slab", "program": "dft", "known_error": "In our r²SCAN tests, work functions were 0.2 eV too low on average and up to 0.7 (37 faces of 16 crystals), and five elements' mean surface energies within 21% of measurement; compounds' are untested."}, "notes": ["The surface stress is rough: in our test on one face of a metal, it went from 0.8 to 1.9 N/m with the mesh and the thickness.", "The cut breaks 37.8 Zr–Zr (3.17 to 3.34 Å) and 14.2 Zr–N (2.29 Å) bonds per nm², for the two new faces together.", "The slab is bare and stoichiometric. A learned potential (PET-OMat) chose its cut and starting positions, from which r²SCAN relaxed it. A reconstruction may have been missed, and no other thickness was tried."], "caution": "The crystal's structure or ground state is in some doubt; see the notes after the results.", "structure": {"cell": {"a": 4.579, "c": 9.251}, "sites": [["Zr", "4c", 0, 0.5, 0], ["Zr", "4e", 0, 0, 0.2371], ["N", "2a", 0, 0, 0], ["N", "4d", 0, 0.5, 0.25]], "relaxed_in": "r²SCAN", "starting_structure": "a calculated one from the Alexandria database", "slab": {"atoms": 35, "thickness_A": 11.4, "surface_cell": {"a": 4.58, "b": 9.25, "gamma": 90.0}}}, "values": {"surface_energy_J_per_m2": 1.59, "work_function_eV": 2.7, "tensile_surface_stress_averaged_over_directions_N_per_m": 3.8, "outer_atoms_move_out_from_slab_middle_A": {"Zr": -0.1, "N": 0.08}}, "ground_state": {"method": "r²SCAN", "program": "dft", "energy_above_hull_meV_per_atom": 30, "magnetic_order": "none"}, "notes_on_the_results": {"notes": ["The remaining notes are on the crystal's structure and ground state.", "Another structure of this formula, one from OQMD in space group C2/m, lies 28 meV per atom below the crystal."]}, "run_times": {"this_property": ["The learned potential PET-OMat, first guess at the structure, which DFT may not use (7 atoms): 10 s on 4 vCPUs (AMD EPYC).", "The learned potential PET-OMat, screening and relaxations of candidate slabs, 3 runs (at most 112 atoms): from 39 s (1 face) to 2.9 min (12 faces) on 16 vCPUs (AMD EPYC), summing to 4.4 min.", "r²SCAN relaxation in a fixed cell, 4 runs (cell with vacuum): from 13 s (21 atoms, 64 k-points, 5 steps) to 2.9 min (56 atoms, 32 k-points, 6 steps) on 16 vCPUs, summing to 4.2 min.", "r²SCAN single point, 6 runs: from 13 s (21 atoms, 144 k-points, cell with vacuum) to 65 s (28 atoms, 144 k-points, cell with vacuum) on 16 vCPUs, summing to 3.4 min.", "r²SCAN single point, 2 runs (7 atoms): 54 s (2,160 k-points) and 58 s (2,304 k-points) on 4 vCPUs (Intel Xeon).", "Together these used 3.3 vCPU-hours.", "These runs were for 4 cuts of its faces together."]}}